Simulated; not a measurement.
{"formula": "TaPd5Au2", "space_group": "I4/mmm", "property": "plasma frequency and Fermi velocity", "method": {"name": "r²SCAN", "program": "The DFT code and BoltzTraP2 26.3.1", "known_error": "In our tests on 28 metals, its plasma frequencies missed the measured ones by 13% in the median and were mostly too high, most of all in the magnets Fe and FeSn, at 1.7 and 2.6 times the measured."}, "notes": ["BoltzTraP2 interpolated the bands from 1066 irreducible k-points. The sums over the Fermi surface are at 300 K, without spin–orbit coupling. The plasma frequency is Drude's, unscreened. All electrons are taken to have one mean free path λ, which isn't calculated. Correlations that make electrons heavier are left out."], "structure": {"cell": {"a": 3.993, "c": 15.794}, "sites": [["Ta", "2a", 0, 0, 0], ["Pd", "2b", 0, 0, 0.5], ["Pd", "8g", 0, 0.5, 0.1176], ["Au", "4e", 0, 0, 0.2543]], "relaxed_in": "r²SCAN", "starting_structure": "a calculated one from the Alexandria database"}, "values": {"plasma_frequency_eV": 3.86, "rms_fermi_velocity_1e5_m_per_s": 5.07, "resistivity_times_mean_free_path_1e-16_ohm_m2": 18.8, "lowest_plasma_frequency_eV": 3.68, "highest_plasma_frequency_eV": 3.94, "resistivity_times_mean_free_path_along_best_axis_1e-16_ohm_m2": 17.4, "resistivity_times_mean_free_path_along_worst_axis_1e-16_ohm_m2": 22.4}, "ground_state": {"method": "r²SCAN", "program": "dft", "energy_above_hull_meV_per_atom": 0, "magnetic_order": "none"}, "notes_on_the_results": {"notes": ["The plasma frequency is 3.94 eV in the ab plane and 3.68 along c, with a root mean square of 3.86. On their own k-mesh, these sums have 0.35 states per eV and atom at the Fermi level.", "The resistivity times λ is 17.4 × 10⁻¹⁶ Ω m² in the ab plane and 22.4 along c, with a harmonic mean of 18.8."]}, "run_times": {"this_property": ["r²SCAN single point with band energies, 2 runs (8 atoms, 400 k-points): 16 s (bands at 65 k-points) and 24 s (bands at 161 k-points) on 4 vCPUs (AMD EPYC).", "r²SCAN single point with band energies, 5 runs (8 atoms, 400 k-points): from 15 s (bands at 320 k-points) to 17 s (bands at 387 k-points) on 16 vCPUs (AMD EPYC), summing to 79 s.", "BoltzTraP2, band interpolation and Boltzmann transport, 4 runs (8 atoms, 5 bands): from 4 s (65 irreducible k-points) to 11 s (1,066 irreducible k-points) on 4 vCPUs (Intel Xeon), summing to 28 s.", "Together these used 26 vCPU-minutes."]}}